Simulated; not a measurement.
{"formula": "RuAgSb6", "space_group": "C2/m", "property": "electric field gradients and quadrupole couplings", "method": {"name": "r²SCAN+rVV10", "program": "dft", "known_error": "In our tests on 74 crystals, 83 quadrupole couplings of various elements lay typically 10% from the measured ones, and within 25% four times in five, though small ones can be far off."}, "notes": ["The gradients are for atoms at rest. Vzz is the tensor's principal value of largest size. A coupling is the size of eQVzz/h, for the isotope's tabulated quadrupole moment Q (Stone, IAEA, INDC(NDS)-0833, 2021). A site's number counts its element's sites in the structure's order.", "Spin–orbit coupling is left out, which can move the gradients at and beside Sb. In our tests it moved some heavy elements' by next to nothing, and Bi's in Bi₂Se₃ by over half."], "caution": "Some of these results are doubtful; see the notes after them.", "structure": {"cell": {"a": 13.325, "b": 9.392, "c": 9.479, "beta": 134.18}, "sites": [["Ru", "4e", 0.25, 0.25, 0], ["Ag", "4f", 0.25, 0.25, 0.5], ["Sb", "4i", 0.1399, 0, 0.2913], ["Sb", "4i", 0.1694, 0, 0.0173], ["Sb", "8j", 0.0105, 0.3467, 0.856], ["Sb", "8j", 0.1508, 0.1562, 0.6631]], "relaxed_in": "r²SCAN+rVV10", "starting_structure": "a calculated one from the Alexandria database"}, "values": {"sites": {"Ru": {"Vzz_1e21_V_per_m2": 2.75, "asymmetry": 0.43, "isotope": "101Ru", "quadrupole_coupling_size_MHz": 30.6, "highest_NQR_line_MHz": 8.88}, "Ag": {"Vzz_1e21_V_per_m2": 0.72, "asymmetry": 0.38}, "Sb1": {"Vzz_1e21_V_per_m2": -7.1, "asymmetry": 0.52, "Vzz_axis": "at 62° to its shortest bond (to Ag)", "isotope": "121Sb", "quadrupole_coupling_size_MHz": 93.2, "highest_NQR_line_MHz": 26.7}, "Sb2": {"Vzz_1e21_V_per_m2": -28.6, "asymmetry": 0.69, "Vzz_axis": "along b", "isotope": "121Sb", "quadrupole_coupling_size_MHz": 375, "highest_NQR_line_MHz": 105}, "Sb3": {"Vzz_1e21_V_per_m2": -19.8, "asymmetry": 0.28, "Vzz_axis": "towards a neighbouring Ru", "isotope": "121Sb", "quadrupole_coupling_size_MHz": 260, "highest_NQR_line_MHz": 76.7}, "Sb4": {"Vzz_1e21_V_per_m2": -17.8, "asymmetry": 0.52, "Vzz_axis": "towards a neighbouring Ru", "isotope": "121Sb", "quadrupole_coupling_size_MHz": 233, "highest_NQR_line_MHz": 66.7}}}, "ground_state": {"method": "r²SCAN+rVV10", "program": "dft", "energy_above_hull_meV_per_atom": 73, "magnetic_order": "none"}, "notes_on_the_results": {"notes": ["By Löwdin's projections, Sb2's p orbital along the axis of Vzz holds 1.22 electrons, and the two across it 0.98 each on average; Sb3's p orbital along the axis of Vzz holds 1.20 electrons, and the two across it 1.04 each on average; Sb4's p orbital along the axis of Vzz holds 1.18 electrons, and the two across it 1.05 each on average. These counts move charge from anions to cations, so they compare only between sites with like neighbours, and to about 0.03 electron. In our tests such counts followed large changes of a gradient, but not always those of about 10%.", "At Ru and Ag, a coarser mesh of k-points may change the gradient by up to a quarter, or by 0.04 × 10²¹ V/m² where it is small."]}, "run_times": {"this_property": ["r²SCAN+rVV10 single point with electric field gradients, 2 runs (16 atoms): 35 s (6×6×6 k-mesh) and 61 s (500 k-points) on 16 vCPUs (Intel Xeon).", "r²SCAN+rVV10 single point (16 atoms, 6×6×6 k-mesh): 49 s on 16 vCPUs (Intel Xeon).", "Together these used 39 vCPU-minutes."]}}